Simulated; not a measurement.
{"title": "On GaN(0001), with three F for every four top Ga atoms, one Ga atom takes 1 H in exchange for the surface's halide", "sort": "ligand exchange", "process": "A model of a step in thermal atomic layer etching. Materials and reagents are varied systematically, so this pair needn't be a known or workable etch.", "surface": "GaN(0001), with three F for every four top Ga atoms. The reacting atom is one of the top Ga atoms, chosen for its bonds to F. It starts with 3 N and 3 F as neighbours, of which no F is terminal.", "notation": "Each energy is that of its equation's right side less the left, so it's negative where energy is released. What isn't in square brackets is a gas.", "series": [{"series": "On fluorides and fluorinated surfaces, a metal atom takes 1 H in exchange for the surface's halide", "what_changes": "the surface", "here": "GaN(0001), with three F for every four top Ga atoms"}, {"series": "On GaN(0001), with three F for every four top Ga atoms, one Ga atom takes 1 of an anionic ligand in exchange for the surface's halide", "what_changes": "the ligand", "here": "H"}, {"series": "On GaN(0001), with three F for every four top Ga atoms, one Ga atom takes one H after another", "what_changes": "their number", "here": 1}], "method": {"slab": "The slab was cut from the bulk crystal, with 4 bilayers, and H on three in four of the back's N atoms, which fills its bands. The lowest 2 bilayers and those H are held. A search with a learned potential then led to a lower form of its top, which DFT confirmed and relaxed. For this record DFT relaxed all but the 76 held atoms of the slab's 152 (Ga₆₄N₆₄H₁₂F₁₂), in a periodic cell of 12.71 by 12.71 Å at 120° (1.40 nm²) that is 30 Å high.", "dft": "Plane-wave PAW DFT in our DFT code, with a cutoff of 570 eV (around which the plane waves fade out), the Γ point alone, Gaussian smearing of 0.02 eV and a dipole correction. Each gas is one molecule in a box, at the same cutoff. Structures were converged on r²SCAN+rVV10's own forces, to 0.03 eV/Å unless a doubt says otherwise, by our optimiser, in which a learned potential only chooses the next point. Each energy is then a single point with a search for lower electronic states, magnetic ones included. The values in HSE06-D3(BJ), rev-vdW-DF2, RPBE and ωB97M-V are such single points on r²SCAN+rVV10's structures, and not those methods' own minima or saddles. RPBE has no dispersion term, so can put a state that dispersion binds, as it does a large adsorbed molecule, far too high.", "search": "Each changed surface was searched with the potential PET-MAD-S 1.6, learned from r²SCAN without spin, with D3(BJ) added, in 192 relaxations from random starts, short hot dynamics, ligands placed anew and hops of anions. Only forms in which every ligand is whole and bonded to the reacting atom, and no other metal atom has moved by over 1.6 Å, were counted. More starts were then made from these states' forms and their relatives' (with other ligands, or more or fewer, on this slab or a like one), and most were first relaxed and ranked with a second learned potential. Such a start led DFT to the given form of [the surface with 1 H on its Ga atom and 1 F fewer]. This record's counts and times leave out that ranking, and the starts that weren't kept. Molecules' shapes and spins were searched with the learned potential OrbMol-v2. DFT relaxed the lowest one or few of each, and its own lowest is given. A lower form may exist."}, "known_errors": ["This sort missed our check against the temperatures at which chlorosilanes and TiCl₄ begin to etch fluoride powders, which tests only an order. Over 17 cases, the energy of an atom's whole removal from one flat face in r²SCAN+rVV10 put 28 of 38 like pairs (74%) in the measured order, where the mark was 75% and chance gives 50%. Those cases rest on seven slabs, and no other ligand or sort of surface was tested.", "A search with twice the effort and another seed led DFT to a form of one of the changed surfaces over 0.1 eV lower in 11 of 46 repeated cases (by up to 1.33 eV). Those repeats were made without any deeper search. On halides, slabs with 1.5 to 2.1 times the atoms changed 12 cases' energies by 0.076 eV on average (2.1% of their mean size), and by at most 0.22. VASP, on the same structures and where it found the same total moments, changed 26 cases' energies by 0.035 eV on average (1.3% of their mean size), and by at most 0.18. A finer k-mesh changed 24 cases' energies by 0.007 eV on average (0.2% of their mean size), and by at most 0.08.", "With two or more ligands on the atom, one search alone can miss a far lower form. ", "Molecules and crystals passed our check of the changes between like cases, against measured or tabulated enthalpies, which include the vibrations that these energies lack. r²SCAN+rVV10's mean errors, with their shares of the enthalpies' mean size, were 0.17 eV (5%) for 19 sublimations of halides, 0.10 eV (9%) for 13 gaseous dimers and adducts, 0.31 eV (33%) for 9 gas reactions that each exchange two to four F for Cl (half of it from InF₃ alone) and 0.33 eV (35%) for 4 reactions that form gaseous acetylacetonates. In the first two groups its values mostly lie above the enthalpies. On r²SCAN+rVV10's structures the four shares were 4, 8, 50 and 52% in HSE06-D3(BJ); 11, 10, 39 and 46% in rev-vdW-DF2; 43, 42, 41 and 53% in RPBE; 4, 5, 35 and 24% in ωB97M-V.", "Energies are electronic ones, extrapolated to no smearing, with no zero-point, thermal or entropy terms and no spin–orbit coupling. They hold for this slab and coverage, and the slab's size wasn't varied for this case.", "These are differences between minima. No barrier was calculated, nor any decomposition of the ligands, and each gas is the one written molecule, though some would condense or form larger ones."], "doubts": ["The slab is undoped, so the field of the crystal's spontaneous polarisation isn't screened by carriers."], "values": [{"quantity": "energy to take up the last ligand from its acid", "definition": "[the starting surface] + H₂ → [the surface with 1 H on its Ga atom and 1 F fewer] + HF", "eV": {"r²SCAN+rVV10": 0.78, "HSE06-D3(BJ)": 0.51, "rev-vdW-DF2": 0.66, "RPBE": 0.43, "ωB97M-V": 0.69}, "agreement": "The 4 methods with dispersion agree on the sign, and span 0.27 eV, or 35% of r²SCAN+rVV10's value. RPBE, without dispersion, has the same sign as r²SCAN+rVV10."}, {"quantity": "energy to take up the last ligand from another reagent", "definition": "[the starting surface] + SiH₄ → [the surface with 1 H on its Ga atom and 1 F fewer] + SiH₃F", "eV": {"r²SCAN+rVV10": -0.37, "HSE06-D3(BJ)": -0.49, "rev-vdW-DF2": -0.44, "RPBE": -0.55, "ωB97M-V": -0.42}, "agreement": "The 4 methods with dispersion agree on the sign, and span 0.12 eV, or 32% of r²SCAN+rVV10's value. RPBE, without dispersion, has the same sign as r²SCAN+rVV10."}], "notes": ["With 1 H, 8 of the surface's own F have gone to new sites, and that state's energy includes this, on which the methods can differ much."], "states": {"about": "All of these are r²SCAN+rVV10's, unless a key names another method. An atom's number is its place in the cell, and a bonded neighbour is any atom within about 1.3 times the sum of the covalent radii. A slab's gap and edges are those of the whole thin slab at its k-points, surface states and underside included, so they aren't the material's own. The dipole is the whole cell's, and is positive where its positive end is on top. Numbers differ from state to state. Positions are those of the reacting atom, its ligands and their bonded neighbours, or of the atoms around a vacancy, with the vacuum along +z.", "each": [{"state": "the starting surface", "formula": "Ga₆₄N₆₄H₁₂F₁₂", "bonded_neighbours_Å": {"Ga127": "N107 1.98, N111 1.98, N100 1.99, F144 2.08, F147 2.12, F151 2.23"}, "bonds_that_tie_it_to_the_surface_Å": {"Ga127": [1.98, 1.98, 1.99, 2.08, 2.12, 2.23]}, "bader_charges_e": {"Ga127": 1.9}, "gap_eV": {"r²SCAN+rVV10": 2.46, "HSE06-D3(BJ)": 3.31}, "band_edges_from_the_vacuum_eV": {"r²SCAN+rVV10": {"highest_filled": -8.17, "lowest_empty": -5.71}, "HSE06-D3(BJ)": {"highest_filled": -8.77, "lowest_empty": -5.46}}, "dipole_e_Å": -3.0, "positions_Å": "N100 4.76 9.99 14.63; N107 3.06 7.34 14.71; N111 1.66 10.11 14.63; Ga127 3.17 9.15 15.49; F144 3.44 10.85 16.66; F147 4.53 8.06 16.69; F151 1.40 8.51 16.68"}, {"state": "the surface with 1 H on its Ga atom and 1 F fewer", "formula": "Ga₆₄N₆₄H₁₃F₁₁", "other_starts_relaxed_by_dft_lie_higher_by_eV": [0.17, 0.21, 0.21, 0.26], "bonded_neighbours_Å": {"Ga127": "H152 1.54, N107 1.98, N111 1.98, N100 1.98"}, "bonds_that_tie_it_to_the_surface_Å": {"Ga127": [1.98, 1.98, 1.98]}, "ligands'_bonds_to_metal_atoms_Å": ["H: H152–Ga127 1.54"], "rise_from_its_starting_place_Å": 0.07, "bader_charges_e": {"Ga127": 1.48, "H152": -0.33}, "gap_eV": {"r²SCAN+rVV10": 2.48, "HSE06-D3(BJ)": 3.33}, "band_edges_from_the_vacuum_eV": {"r²SCAN+rVV10": {"highest_filled": -8.28, "lowest_empty": -5.79}, "HSE06-D3(BJ)": {"highest_filled": -8.88, "lowest_empty": -5.56}}, "dipole_e_Å": -3.08, "positions_Å": "N100 4.72 10.14 14.78; N107 3.19 7.37 14.79; N111 1.56 10.08 14.78; Ga127 3.16 9.19 15.56; H152 3.20 9.22 17.10"}, {"state": "H₂", "formula": "H₂", "bonded_neighbours_Å": {"H1": "H2 0.74"}, "bader_charges_e": {"H1": 0.0, "H2": 0.0}}, {"state": "HF", "formula": "HF", "bonded_neighbours_Å": {"H1": "F2 0.92"}, "bader_charges_e": {"H1": 0.72, "F2": -0.72}}, {"state": "SiH₄", "formula": "SiH₄", "bonded_neighbours_Å": {"Si1": "H2 1.48, H4 1.48, H3 1.48, H5 1.48"}, "bader_charges_e": {"Si1": 2.77, "H5": -0.69}}, {"state": "SiH₃F", "formula": "SiH₃F", "bonded_neighbours_Å": {"Si1": "H3 1.48, H2 1.48, H4 1.48, F5 1.60"}, "bader_charges_e": {"Si1": 2.96, "H4": -0.7, "F5": -0.87}}]}, "run_times": ["r²SCAN+rVV10 relaxation in our DFT code, with the learned potential PET-MAD choosing the steps, 6 runs (152 atoms): 83 to 232 s each on 16 vCPUs (AMD EPYC, AMD EPYC 9755, Intel Xeon).", "r²SCAN+rVV10 single point in our DFT code, with a search for lower electronic states, 6 runs (152 atoms): 97 to 259 s each on 16 vCPUs (AMD EPYC, AMD EPYC 9755, Intel Xeon 6975P-C).", "search for low forms with the learned potential PET-MAD and D3(BJ), 2 runs (152 atoms): 1,755 to 3,338 s each on 16 vCPUs (Intel Xeon).", "rev-vdW-DF2 single point in our DFT code, with a search for lower electronic states, 2 runs (152 atoms): 138 to 170 s each on 16 vCPUs (AMD EPYC 9755, Intel Xeon).", "RPBE single point in our DFT code, with a search for lower electronic states, 2 runs (152 atoms): 101 to 164 s each on 16 vCPUs (AMD EPYC 9755, Intel Xeon).", "HSE06-D3(BJ) single point in our DFT code, with a search for lower electronic states (152 atoms): 371 s on 16 vCPUs (AMD EPYC).", "ωB97M-V single point in our DFT code, with a search for lower electronic states (152 atoms): 1,435 s on 16 vCPUs (Intel Xeon).", "HSE06-D3(BJ) single point in our DFT code, with a search for lower electronic states (152 atoms): 17 s on one H100.", "ωB97M-V single point in our DFT code, with a search for lower electronic states (152 atoms): 43 s on one H100.", "search for a molecule's low forms with the learned potential OrbMol-v2, 4 runs (2 to 5 atoms): 13 to 16 s each on 8 vCPUs (AMD EPYC).", "r²SCAN+rVV10 relaxation of a molecule in our DFT code, with the learned potential OrbMol-v2 choosing the steps, 4 runs (2 to 5 atoms): 10 to 37 s each on 16 vCPUs (AMD EPYC).", "r²SCAN+rVV10 single point of a molecule in our DFT code, with a search for lower electronic states, 4 runs (2 to 5 atoms): 32 to 86 s each on 8 vCPUs (AMD EPYC).", "rev-vdW-DF2 single point of a molecule in our DFT code, with a search for lower electronic states, 4 runs (2 to 5 atoms): 16 to 39 s each on 8 vCPUs (AMD EPYC).", "RPBE single point of a molecule in our DFT code, with a search for lower electronic states, 4 runs (2 to 5 atoms): 8 to 12 s each on 8 vCPUs (AMD EPYC).", "HSE06-D3(BJ) single point of a molecule in our DFT code, with a search for lower electronic states, 4 runs (2 to 5 atoms): 19 to 42 s each on 8 vCPUs (AMD EPYC).", "ωB97M-V single point of a molecule in our DFT code, with a search for lower electronic states, 4 runs (2 to 5 atoms): 66 to 215 s each on 8 vCPUs (AMD EPYC)."]}